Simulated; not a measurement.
{"formula": "FeAsSe", "space_group": "Pmn2_1", "property": "magnetocrystalline anisotropy and orbital moments", "method": {"name": "r²SCAN with spin–orbit coupling, in the projected form, by second variation, summed by tetrahedra, without the spins' canting", "program": "dft", "known_error": "On 20 ferromagnetic metals in our tests, given their measured structures and orders, it had the measured easy direction for 16 and the anisotropy constant within a factor of two for 10, but another order can reverse its sign. r²SCAN has no unique form for spins that can tilt. On 60 random magnets with small cells, in the DFT code but with smearing, older PAW data and coarser k-meshes, the spin–orbit part in its multicollinear form, which we trust less, differed from the projected form's by a median of 21%, and had the other sign for 6."}, "notes": ["These values belong to the calculated collinear order, which may well not be the real one, and another order would have others.", "The anisotropy is for 0 K, and includes the dipolar energy. We haven't tested the orbital moments against measurements.", "The remaining notes are on the crystal's structure and ground state.", "r²SCAN can give a metal moments that are too large, or that the real one lacks, and can choose the wrong order."], "structure": {"cell": {"a": 3.348, "b": 5.88, "c": 4.956}, "sites": [["Fe", "2a", 0, 0.2501, 0], ["As", "2a", 0, 0.6103, 0.2014], ["Se", "2a", 0, 0.8791, 0.8116]], "relaxed_in": "r²SCAN", "starting_structure": "a calculated one from the Open Quantum Materials Database"}, "values": {"anisotropy_constant_MJ_per_m3": 0.24, "anisotropy_energy_meV_per_magnetic_atom": 0.072, "easy_axis": "b", "hard_axis": "c", "direction_is_clear_of_the_k_point_error": true, "orbital_moments_μB": {"spins along b": {"Fe": 0.03}, "spins along a": {"Fe": 0.026}}}, "ground_state": {"method": "r²SCAN", "program": "dft", "energy_above_hull_meV_per_atom": 50, "magnetic_order": "antiferromagnetic"}, "notes_on_the_results": {"notes": ["In the calculated order, spins are parallel out to 3.35 Å, and opposed in all of the Fe–Fe pairs at 4.19 Å and in none at 4.96 Å. The real crystal's pattern can be another.", "Spin–orbit coupling is added to the collinear state by second variation. In r²SCAN the spin moments within atomic spheres are Fe ±1.15, Se ±0.03 μB.", "The easiest direction is b. Spins along a cost 0.072 meV per magnetic atom more, and along c, the hardest, 0.092. The barrier between the first two is K = 0.235 MJ/m³, to within about 0.016 from the k-points and how they are summed.", "In meV per magnetic atom, the energy along a less that along b is made of +0.080 from spin–orbit coupling in second variation with smearing, +0.002 from removing the smearing and −0.010 from the dipolar fields between the atoms (without a sample's shape). Half the change in each element's spin–orbit energy is Fe −0.008, As +0.025, Se +0.060. That splits what two elements cause together equally between them, and would add up to the first part if second order were exact.", "Orbital moments are means over a site's atoms, projected on orthogonalised (Löwdin) atomic orbitals, in second variation, and positive where parallel to the atom's spin.", "The dipolar part is summed over the spin density of the run without spin–orbit coupling. It leaves out each atom's field on itself, taking an atom to be all the points that lie nearest to it. With touching spheres as the atoms, it would be −0.011 meV per magnetic atom, in place of −0.010.", "In its projected form, r²SCAN sees the spin density only along the direction that is being tested, so a tilt of the spins away from that direction has no exchange field. Symmetry lets the spins cant when they lie along some of these directions. The projected form leaves out the energy of that canting, which can exceed the whole anisotropy, and reverse its sign.", "The finest k-mesh has 4,000 points. The directions' energies are summed on it by tetrahedra, which have no smearing but converge more slowly with the k-mesh. The density, the spin and orbital moments and the elements' shares have a Gaussian smearing of 0.1 eV. The PAW data and the cutoff, of 561 eV, are the defaults of the DFT code."]}, "run_times": {"this_property": ["r²SCAN single point (6 atoms, 500 k-points, spin-polarised): 1.7 min on 4 vCPUs (Intel Xeon).", "NumPy and SciPy, dipolar sum over the spin density: 5 s on 4 vCPUs (Intel Xeon).", "r²SCAN single point with force-theorem magnetic anisotropy, continued from the converged state (6 atoms, 500 k-points, 4,000-point k-mesh for the non-self-consistent bands, spin-polarised): 16 min on 4 vCPUs (Intel Xeon).", "Together these used 70 vCPU-minutes."]}}